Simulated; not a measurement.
{"formula": "Sc3Co2Ga4", "space_group": "C2/m", "property": "relaxed structure and formation energy", "method": {"name": "r²SCAN", "program": "dft", "known_error": "On magnetic metals in our tests, it missed measured formation enthalpies by 0.08 eV per atom and volumes by 2% on average. Its competing phases and elements may have used any of our builds. Put on one zero, their energies agreed within 0.13 meV per atom in nine of ten, but about one magnetic run in fifty ended in another state."}, "notes": ["A learned potential took the relaxation's first steps, and DFT finished it. No distortion of lower symmetry was looked for, except any that an order of spins or orbitals brings, so the crystal may be unstable against one.", "The hull is built from a list of measured and predicted phases of these elements, in the same method. Most of those were relaxed by a learned potential and then loosely by DFT, which in a few left the potential's cell as it was.", "In our tests the cohesive energies of 22 transition metals missed by 0.4 eV per atom on average, and a compound carries its elements' errors in proportion.", "The states at the Fermi level are averaged over about 0.1 eV.", "A label such as Sc1 counts that element's sites, in the structure's order.", "The formation energy is relative to hcp Sc (ferromagnetic in r²SCAN, unlike the real metal; the moments lower that metal by about 40 meV per Sc atom), ferromagnetic fcc Co (lower in r²SCAN than its usual form) and α-Ga.", "Our list of phases has no other structure of this formula, so none was compared.", "r²SCAN puts the magnetic metals Cr, Fe and Co too low in energy beside many of their compounds, so one that has been made can seem unstable, most of all where that element is among its competing phases. In our tests, the formation energies of CoSb, Co₂P, Zr₂Co, HfCo₂, FeGe, FeSi and Cr₃Si lay about 0.1 to 0.2 eV per atom above measured ones, but those of Pt's alloys with Cr or Fe (CrPt₃, FePt, FePt₃ and Fe₃Pt) lay about as far below.", "r²SCAN can give a metal moments that are too large, or that the real one lacks, and can choose the wrong order."], "caution": "Some of these results are doubtful; see the notes after them.", "structure": {"cell": {"a": 10.009, "b": 4.122, "c": 7.845, "beta": 109.78}, "sites": [["Sc", "2a", 0, 0, 0], ["Sc", "4i", 0.3629, 0, 0.3174], ["Co", "4i", 0.3217, 0, 0.6473], ["Ga", "4i", 0.0881, 0, 0.4048], ["Ga", "4i", 0.2814, 0, 0.9269]], "relaxed_in": "r²SCAN", "before_relaxation": {"source": "a calculated one from the Alexandria database", "space_group": "C2/m", "cell": {"a": 10.031, "b": 4.153, "c": 7.82, "beta": 110.79}, "sites": [["Sc", "2a", 0, 0, 0], ["Sc", "4i", 0.3624, 0, 0.3183], ["Co", "4i", 0.3224, 0, 0.6435], ["Ga", "4i", 0.0859, 0, 0.4002], ["Ga", "4i", 0.2822, 0, 0.9245]]}}, "values": {"formation_energy_eV_per_atom": -0.525, "energy_above_hull_meV_per_atom": 59, "cohesive_energy_eV_per_atom": 4.18, "band_gap_eV": 0.0, "states_at_fermi_level_per_eV_per_atom": 0.54, "unenhanced_sommerfeld_coefficient_mJ_per_K2_per_mol_of_atoms": 1.27, "density_g_per_cm3": 5.8, "volume_Å3_per_atom": 16.92, "magnetic_order": "antiferromagnetic", "kind_of_order_is_decided_in_this_method": true, "net_moment_μB_per_formula_unit": 0.0, "dimensions_of_bonding": 3, "is_polar": false, "nearest_neighbours_Å": {"Co–Ga": 2.34, "Sc–Co": 2.76, "Sc–Ga": 2.85}, "neighbours": {"Sc1": "8 Ga (4 at 2.92, 2 at 2.99 and 2 at 3.06 Å), 4 Co at 3.43 Å and 2 Sc at 3.64 Å", "Sc2": "4 Co (1 at 2.76, 2 at 2.84 and 1 at 3.07 Å), 8 Ga at 2.85 to 3.05 Å and 2 Sc at 3.23 and 3.64 Å", "Co": "4 Ga (2 at 2.34, 1 at 2.36 and 1 at 2.46 Å), 4 Sc (1 at 2.76, 2 at 2.84 and 1 at 3.07 Å) and 2 Co at 3.07 Å", "Ga1": "3 Co (2 at 2.34 and 1 at 2.46 Å), 1 Ga at 2.67 Å and 6 Sc at 2.92 to 3.05 Å", "Ga2": "1 Co at 2.36 Å, 2 Ga at 2.54 Å and 6 Sc at 2.85 to 3.06 Å"}, "lowest_mixture_of_other_formulas": [{"formula": "Sc3CoGa5", "space_group": "P-62m", "share_of_atoms": 0.714, "formation_energy_eV_per_atom": -0.651, "structure_is_by_analogy": true}, {"formula": "Sc2Co3Ga", "space_group": "P6_3/mmc", "share_of_atoms": 0.286, "formation_energy_eV_per_atom": -0.416, "structure_is_from": "OQMD"}], "energy_above_that_mixture_meV_per_atom": 59}, "notes_on_the_results": {"notes": ["In its magnetic order, a distortion shifts atoms by up to 0.03 Å, which is averaged out in the structure that is given."]}, "run_times": {"relaxation_and_ground_state": ["The learned potential PET-OMat, first guess at the structure, which DFT may not use (9 atoms): 10 s on 4 vCPUs (AMD EPYC).", "r²SCAN single point, 2 runs (9 atoms): 15 s (72 k-points, spin-polarised) and 19 s (375 k-points, light settings) on 4 vCPUs (AMD EPYC).", "r²SCAN single point, 16 runs (spin-polarised): from 11 s (9 atoms, 375 k-points, light settings) to 92 s (18 atoms, 324 k-points) on 16 vCPUs (AMD EPYC), summing to 8.0 min.", "r²SCAN relaxation, 2 runs (spin-polarised, 5 steps): 22 s (9 atoms, 288 k-points) and 78 s (18 atoms, 144 k-points) on 16 vCPUs (AMD EPYC).", "r²SCAN single point with band energies (18 atoms, 324 k-points, bands at 388 k-points, spin-polarised): 2.4 min on 16 vCPUs (AMD EPYC).", "Together these used 3.3 vCPU-hours."]}}